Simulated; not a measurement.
{"subject": "Diffusion of one Sn adatom on Si(100)-(2×1), with one OH and one H on each dimer, and every OH on the same side of the row", "series": ["Adatoms on Si(100)-(2×1), with one OH and one H on each dimer, and every OH on the same side of the row, in which the adatom changes"], "substrate": "The cell has H₂₄O₄Si₅₆ and one adatom, in 10.87 × 10.87 Å at 90°, and is 26.5 Å high. The slab was cut from the bulk crystal, with 7 atomic layers and an H-capped back. The lowest 2 layers and their H are held. The best arrangements from annealing with the learned potential PET-MAD-S were at most 0.01 eV lower in DFT. Its lattice constants are r²SCAN+rVV10's. The clean slab was relaxed in each semilocal method, also from one random shake, which found nothing lower by over 0.02 eV.", "method": {"r²SCAN+rVV10": "Plane-wave PAW in the DFT code, with a cutoff of 570 eV (the middle of a smooth one), 2 × 2 k-points shifted off Γ, Gaussian smearing of 0.01 eV extrapolated to zero, and a dipole correction. Spin is collinear, with a free moment. Each site and saddle is converged to 0.03 eV/Å on DFT's own forces, and each saddle's DFT curvature along its path is negative or nearly zero, unless a doubt says otherwise. Forces had an SCF tolerance of 1e-6 eV an atom, which is looser than the default. Each energy had the default, and the program's search for lower electronic states.", "rev-vdW-DF2": "Converged in the same way in the same cell, with a cutoff of 510 eV. r²SCAN+rVV10's points didn't give its barriers, so it had a search of its own, from those paths.", "PBEsol": "Converged in the same way in the same cell, with a cutoff of 510 eV. r²SCAN+rVV10's points didn't give its barriers, so it had a search of its own, from those paths.", "HSE06+D3(BJ)": "Single points on r²SCAN+rVV10's structures, at 510 eV, with the search for lower electronic states. D3 has its published weights, under which its coefficients can jump along a path, so the barriers are HSE06's without it. Only each route's highest saddle was repeated.", "search": "The learned potential PET-MAD-S v1.6.0, corrected to this case's 642 r²SCAN+rVV10 points, proposed the structures. From 25 unlike places it found 40 sites and traced 165 paths between sites. Exchange with the surface's atoms isn't covered. Every energy here is DFT's, but which sites a saddle joins, and the stability of each point in other directions, rest on that corrected potential. Two uncorrected potentials also relaxed starts on and between the surface's caps. DFT tried 4 proposals of theirs, which gave no site under the lowest until then. Routes that stop at a minimum beneath the surface weren't sought.", "left_out": "The energies have no zero-point or thermal part, and no spin–orbit coupling. The cell is neutral, and the surface has no defects but those named."}, "known_errors": ["Against 87 measured barriers on flat faces, mostly of metals, r²SCAN+rVV10's median error is 26% (0.08 eV), more often too high than too low, which misses our mark of 20%. Between cases that share an adatom or a substrate and differ by over 0.1 eV, it has the right order in 169 of 186 pairs, with a mean error of 47% of the mean difference. The measurements have errors too, and those of different laboratories sometimes differ severalfold. Only 9 of them aren't on metals (Ge(001), Si(001), TiO2(110), graphene), and there the median error is 31% (0.09 eV), or 26% in PBEsol.", "Against 26 measured adsorption energies of metal atoms, nearly all on metals, r²SCAN+rVV10's median error is 26% (0.53 eV; always guessing the measured median gives 15%), and it binds too strongly in 21. That misses our mark of 10%.", "A harder search from other starts, begun on another potential, was made for 19 random cases of this sort (4 slower ones, on the less symmetric faces above all, had not ended, and may do worse). It changed 1 of 18 barriers by over 0.03 eV (+0.12 eV), and 3 more had a value in only one of the searches. Rearranged structures are only met by chance, and it met one over 0.1 eV below the usual search's lowest in 4 of those cases. In one its lowest site was 0.1 eV (3%) lower.", "Thicker or wider slabs of this sort weren't tried with an adatom."], "meanings": "An adsorption energy is from the clean slab and the free atom, and is negative where the atom binds. A barrier for hopping is the highest saddle on the lowest route that was found from the adatom's lowest site to a copy of it, less that site's energy. A structure counts as rearranged, and not as a site, if an atom of the slab has left its place, or if the adatom lies over 2 Å below where it would touch the slab from above (by covalent radii). The capping O isn't counted in that height, so a site may lie between the caps or under them. At a site no such O has come off the slab. Hydrogen isn't counted in that height, and at a site the hydrogens may have turned, and one may have left its atom, by up to 4.2 Å.", "doubts": ["Some of these results are doubtful; see the notes after them."], "energies_eV": {"barrier for hopping, in the easiest direction": {"r²SCAN+rVV10": 1.363, "HSE06": 1.402}, "adsorption energy at the search's lowest site, which is only metastable": {"r²SCAN+rVV10": -2.1, "rev-vdW-DF2": -2.114, "PBEsol": -2.223, "HSE06+D3(BJ)": -2.248}, "adsorption energy in a structure with a surface bond to H opened": {"r²SCAN+rVV10": -2.269, "rev-vdW-DF2": -2.274, "PBEsol": -2.332}}, "not_found": ["rev-vdW-DF2 has no barrier for hopping in the easiest direction, as its search ended with no route whose site and highest saddle it had both matched to converged ones.", "PBEsol has no barrier for hopping in the easiest direction, as its search ended with no route whose site and highest saddle it had both matched to converged ones.", "r²SCAN+rVV10 has no barrier for hopping in any other direction, as it didn't converge on a saddle at the top of the path."], "agreement_between_methods": ["The barrier for hopping spans 0.039 eV among these 2 methods, or 3% of their mean size.", "The adsorption energy spans 0.148 eV among these 4 methods, or 7% of their mean size.", "The adsorption energy in a structure with a surface bond to H opened spans 0.063 eV among these 3 methods, or 3% of their mean size.", "They agree on the sign of each energy that more than one of them gives."], "rates_per_second": {"about": "At 25, 100, 250 and 400 °C, for crossing one copy of that saddle from the site that its barrier counts from, by transition-state theory with no tunnelling or recrossing. The prefactors haven't been checked against measurements, and an error of 0.1 eV in a barrier changes a rate 49-fold at 25 °C and 5.6-fold at 400 °C.", "hopping, in the easiest direction": {"prefactor": "6.2e12, 7.8e12, 1.1e13, 1.4e13 (assumed to be kT/h, so these rates may be tenfold off or more)", "r²SCAN+rVV10": "5.7e-11, 3.0e-6, 8.1e-1, 8.8e2", "HSE06": "1.2e-11, 9.0e-7, 3.4e-1, 4.5e2", "fastest_over_slowest": "4.6, 3.4, 2.4, 2"}}, "routes_in_r²SCAN+rVV10": {"barrier for hopping, in the easiest direction": "The route runs along the dimer rows. On the corrected potential the route has 16 moves, of 0.3, 0.2, 0.2, 0.9, 0.2, 0.1, 0.1, 2.2, 1.2, 0.2, 0.8, 2.0, 0.9, 0.2, 0.2 and 0.3 Å, and advances by (-2.7, -2.7) Å. A move of under 0.3 Å is the surface's own rearrangement, such as a dimer's flip. At its highest saddle it is mostly the surface's atoms that move."}, "sites_and_saddles_in_r²SCAN+rVV10": {"lowest site": {"nearest_neighbours_A": "1 Si at 2.62, 1 Si at 2.63", "height_over_the_clean_slab's_outermost_atom_A": -0.08, "most_displaced_atom_of_the_slab_but_any_H_that_keeps_its_bond": "O, by 1.72 Å, with its neighbours 1 H at 0.96, 1 Si at 1.68 Å", "adatom's_Bader_charge_e": 0.35, "adatom's_Hirshfeld_moment_muB": 0.0, "highest_filled_and_lowest_empty_level_at_the_sampled_k_points_from_the_vacuum_eV": {"r²SCAN+rVV10": [-4.89, -3.86], "HSE06+D3(BJ)": [-5.13, -3.61]}, "atoms_around_the_adatom_A": "Sn 0.00 0.00 0.00; Si -1.05 1.60 -1.78; Si 1.59 -1.06 -1.81; H 2.52 -2.01 -1.10; H -2.63 2.41 -0.37; O -2.09 2.72 -1.10; O -3.63 -1.07 -0.41; H -1.22 -3.67 -0.55; Si -2.37 0.20 -3.18; Si 0.25 -2.43 -3.17; Si -3.28 -1.59 -1.96; Si -1.58 -3.32 -1.96"}, "saddle of the hop in the easiest direction": {"energy_over_the_lowest_site_eV": 1.363, "nearest_neighbours_A": "1 H at 2.14, 1 Si at 2.75, 1 Si at 2.83", "height_over_the_clean_slab's_outermost_atom_A": 0.38, "most_displaced_atom_of_the_slab_but_any_H_that_keeps_its_bond": "O, by 1.17 Å, with its neighbours 1 H at 0.96, 1 Si at 1.70 Å", "adatom's_Bader_charge_e": 0.25, "adatom's_Hirshfeld_moment_muB": 1.02, "cell's_moment_muB": 2.0, "highest_filled_and_lowest_empty_level_at_the_sampled_k_points_from_the_vacuum_eV": {"r²SCAN+rVV10": [-4.36, -3.57], "HSE06+D3(BJ)": [-4.5, -3.41]}, "adatom's_rough_share_of_the_motion_along_the_path": 0.09, "atoms_around_the_adatom_A": "Sn 0.00 0.00 0.00; H 1.11 -1.47 -1.10; Si -1.22 0.87 -2.30; Si 0.68 -1.04 -2.54; O -2.18 1.87 -1.32; H -2.95 1.44 -0.93; H 0.91 3.34 -0.30; H 3.81 1.27 -0.99"}, "other site 1": {"energy_over_the_lowest_site_eV": 0.292, "nearest_neighbours_A": "1 H at 1.78, 1 O at 2.36, 1 Si at 2.69", "height_over_the_clean_slab's_outermost_atom_A": 0.63, "most_displaced_atom_of_the_slab_but_any_H_that_keeps_its_bond": "H, by 2.44 Å, with its neighbours 1 Sn at 1.78 Å", "adatom's_Bader_charge_e": 0.73, "adatom's_Hirshfeld_moment_muB": 0.0, "highest_filled_and_lowest_empty_level_at_the_sampled_k_points_from_the_vacuum_eV": {"r²SCAN+rVV10": [-4.96, -3.42]}, "atoms_around_the_adatom_A": "Sn 0.00 0.00 0.00; H -1.43 -1.02 -0.23; O -1.27 1.66 -1.08; Si 0.47 -0.54 -2.60; H -0.88 2.54 -0.92; Si -1.18 1.20 -2.75; H 3.48 1.86 -1.24"}, "structure with a surface bond to H opened": {"found": "Apart from the search, by a relaxation that began with the atom inside such a bond. Here one O–H bond has gone from 0.96 to 2.73 Å, with that H 1.80 Å from the adatom. Any other method relaxed this structure.", "nearest_neighbours_A": "1 H at 1.80, 1 O at 2.05, 1 O at 2.40", "height_over_the_clean_slab's_outermost_atom_A": 0.85, "most_displaced_atom_of_the_slab_but_any_H_that_keeps_its_bond": "H, by 2.42 Å, with its neighbours 1 Sn at 1.80 Å", "adatom's_Hirshfeld_moment_muB": 0.0, "atoms_around_the_adatom_A": "Sn 0.00 0.00 0.00; H 1.28 -0.97 -0.80; O -1.39 -0.76 -1.31; O 0.98 1.70 -1.39; H 1.37 2.45 -0.92; Si -1.05 -1.31 -2.81; Si 1.63 1.33 -2.94; H 1.02 -3.50 -1.47; H 3.77 -0.67 -1.46; Si -0.14 0.40 -4.16"}}, "in_the_other_searches": {"rev-vdW-DF2": {"lowest site": {"nearest_neighbours_A": "1 Si at 2.64, 1 Si at 2.66", "size_of_the_adatom's_moment_muB": 0.0}}, "PBEsol": {"lowest site": {"nearest_neighbours_A": "1 H at 1.82, 1 O at 2.32, 1 Si at 2.70, 1 H at 2.83, 1 Si at 3.18", "size_of_the_adatom's_moment_muB": 0.0}}}, "clean_surface": {"band_edges_on_a_Γ_centred_2x2_mesh_from_the_vacuum_eV": {"r²SCAN+rVV10": [-4.86, -3.55], "HSE06+D3(BJ)": [-5.15, -3.41]}, "the_same_at_the_k_points_of_the_adatom's_runs,_which_can_miss_the_edges": {"r²SCAN+rVV10": [-4.92, -3.38], "HSE06+D3(BJ)": [-5.21, -3.23]}}, "free_atom": {"moment_muB": {"r²SCAN+rVV10": 2.0, "rev-vdW-DF2": 2.0, "PBEsol": 2.0, "HSE06+D3(BJ)": 2.0}, "has_fractional_occupations_in": ["rev-vdW-DF2", "PBEsol"]}, "notes_on_the_results": {"doubts": ["The search's lowest site opens no bond of the surface's caps. A separate start, with the atom inside one of the surface's bonds to H, ended with one O–H bond open, 0.17 eV lower in r²SCAN+rVV10. So any barriers are those of a metastable adatom, and the barrier to that reaction wasn't calculated.", "The search in r²SCAN+rVV10 ended with a site or path that DFT hadn't converged and that might change a barrier.", "The search in rev-vdW-DF2 and PBEsol stopped at its limit of paths or time, with rival routes untraced, so a barrier may be too high, and the direction that is called the easiest is only the easiest that was found.", "In r²SCAN+rVV10 the routes are those of an earlier round of the search. The last round's corrected potential lost one of them, or put its site or top at a point that DFT hadn't converged, within 0.1 eV.", "r²SCAN+rVV10 converged on a lower saddle than the one given, which the search's last paths don't include, so it may have missed a lower route.", "In r²SCAN+rVV10 and HSE06+D3(BJ) the spin differs between a site and its saddle. The barrier assumes that it changes freely, and a crossing of the two states elsewhere on the path could lie higher."]}, "run_times": ["r²SCAN+rVV10 relaxation of a clean slab (84 atoms): 84 s on 16 vCPUs (AMD EPYC).", "search for sites and paths on the learned potential PET-MAD-S v1.6.0 (85 atoms): 3,393 s on 8 vCPUs (AMD EPYC).", "r²SCAN+rVV10 single points that steer the search in the DFT code, 70 runs (85 atoms): 66 to 898 s each on 16 vCPUs (AMD EPYC, AMD EPYC 9755, Intel Xeon, Intel Xeon 6975P-C).", "search for sites and paths on the learned potential PET-MAD-S v1.6.0, corrected to the DFT points so far, 18 runs (85 atoms): 2,580 to 12,881 s each on 16 vCPUs (AMD EPYC, Intel Xeon).", "r²SCAN+rVV10 points that settle a minimum, and its search for lower states, in the DFT code, 7 runs (85 atoms): 184 to 654 s each on 16 vCPUs (AMD EPYC, Intel Xeon).", "search for sites between the caps, on the learned potential PET-MAD-S v1.6.0 (85 atoms): 132 s on 16 vCPUs (Intel Xeon).", "search for sites between the caps, on the learned potential PET-OMat-S v1.0.0 (85 atoms): 198 s on 16 vCPUs (AMD EPYC).", "r²SCAN+rVV10 points that settle a saddle, and its search for lower states, in the DFT code, 13 runs (85 atoms): 122 to 583 s each on 16 vCPUs (AMD EPYC, Intel Xeon).", "r²SCAN+rVV10 single points that steer the search in the DFT code, 93 runs (85 atoms): 11 to 37 s each on one H100.", "r²SCAN+rVV10 points that settle a saddle, and its search for lower states, in the DFT code, 39 runs (85 atoms): 27 to 163 s each on one H100.", "r²SCAN+rVV10 points that settle a minimum, and its search for lower states, in the DFT code, 9 runs (85 atoms): 28 to 85 s each on one H100.", "r²SCAN+rVV10 single point of a clean slab, with the search for lower states, in the DFT code (84 atoms): 50 s on 16 vCPUs (AMD EPYC).", "r²SCAN+rVV10 states of a free atom in the DFT code (1 atoms): 113 s on 8 vCPUs (AMD EPYC).", "r²SCAN+rVV10 single point of a clean slab, for its band edges, in the DFT code (84 atoms): 11 s on one H200.", "rev-vdW-DF2 relaxation of a clean slab, 2 runs (84 atoms): 27 to 84 s each on 16 vCPUs (AMD EPYC).", "rev-vdW-DF2 points that settle a minimum, and its search for lower states, in the DFT code, 7 runs (85 atoms): 30 to 98 s each on one H100.", "PBEsol relaxation of a clean slab, 2 runs (84 atoms): 25 to 59 s each on 16 vCPUs (AMD EPYC, Intel Xeon).", "PBEsol points that settle a minimum, and its search for lower states, in the DFT code, 9 runs (85 atoms): 40 to 68 s each on one H100.", "rev-vdW-DF2 single point of a clean slab, with the search for lower states, in the DFT code (84 atoms): 55 s on 16 vCPUs (AMD EPYC).", "rev-vdW-DF2 states of a free atom in the DFT code (1 atoms): 86 s on 8 vCPUs (AMD EPYC).", "rev-vdW-DF2 points that settle a saddle, and its search for lower states, in the DFT code, 9 runs (85 atoms): 27 to 198 s each on one H100.", "search for sites and paths on the learned potential PET-OMat-S v1.0.0, corrected to the DFT points so far, 3 runs (85 atoms): 4,195 to 11,008 s each on 16 vCPUs (AMD EPYC, Intel Xeon).", "rev-vdW-DF2 single points that steer the search in the DFT code, 33 runs (85 atoms): 12 to 35 s each on one H100.", "PBEsol single point of a clean slab, with the search for lower states, in the DFT code (84 atoms): 62 s on 16 vCPUs (AMD EPYC).", "PBEsol states of a free atom in the DFT code (1 atoms): 78 s on 8 vCPUs (AMD EPYC).", "PBEsol points that settle a saddle, and its search for lower states, in the DFT code, 11 runs (85 atoms): 36 to 93 s each on one H100.", "search for sites and paths on the learned potential PET-OMAD-S v1.0.0, corrected to the DFT points so far, 3 runs (85 atoms): 7,518 to 9,240 s each on 16 vCPUs (AMD EPYC, Intel Xeon).", "PBEsol single points that steer the search in the DFT code, 29 runs (85 atoms): 12 to 26 s each on one H100.", "HSE06+D3(BJ) single point of a clean slab, with the search for lower states, in the DFT code (84 atoms): 31 s on one H100.", "HSE06+D3(BJ) states of a free atom in the DFT code (1 atoms): 126 s on 8 vCPUs (AMD EPYC).", "HSE06+D3(BJ) single point of a clean slab, for its band edges, in the DFT code (84 atoms): 13 s on one H100.", "HSE06+D3(BJ) single points, with the search for lower states, in the DFT code (85 atoms): 50 s on one H100."]}